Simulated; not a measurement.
{"material": "amorphous SiO₂/largely crystalline HfO₂ with an oxide layer of 75% Pr and 25% Zr", "family": "dipole layers between amorphous silica and largely crystalline hafnia", "design": {"dopant": "Zr", "codopant": "Pr", "share": 75}, "added_cations_1e14_per_cm2": {"Pr": 5.44, "Zr": 1.81}, "method": "Learned potentials made this structure. NEP89 quenched the two films, and PET-MAD relaxed them, and then, with every mass set to 25 u, melted the middle of the stack at 5000 K, held it at 3200 K for 4.5 ps, cooled it to 1400 K in 9 ps and then to 100 K, and relaxed it. r²SCAN in our DFT code at 500 eV (PAW, Γ point, dipole correction) then relaxed it for up to 12 steps, towards 0.12 eV/Å. Atoms tagged 0 stayed where the potentials put them, and those tagged 2 moved as one body. The undoped stacks' and crystalline oxides' values were calculated beforehand in our DFT code, with the same PAW files. A threshold shift is the vacuum step of a blank, which is the same stack with a layer of HfO₂, less this stack's. The learned potential is poor for open 4f shells, so it melted La in place of Pr, and only the DFT relaxation tells the two apart. There Pr is trivalent, with its 4f electrons held in the core, so their levels are left out of the gap.", "check_against_measurements": "This method missed its check: for six elements, differences between mean shifts were 0.32 V off, where 0.25 was allowed and predicting no change gives 0.44. That supports a large change's direction, and not its size. The other quantities are unchecked. No measured shift was compared for Pr. No measured shift was compared for Zr.", "limits": "There is no silicon channel, gate metal or fixed charge, and the layer was put at the interface by hand. The potentials have no explicit long-range electrostatics. PET-MAD's energies favour large dipoles more than r²SCAN's do, so it probably exaggerates differences between layers. The slab's free faces can set its gap. The melt's height is fixed by an assumed volume for each oxide, which the added thickness mostly repeats.", "note": "This is one small glass. Its step scatters from glass to glass by 0.6 to 1.2 V, depending on the layer, so only the mean of many is a prediction. A state's shares are as our DFT code divides it among the atoms, and another division would give other shares.", "caution": "Some of these results are doubtful; see the notes after them.", "zero_of_the_shifts": "The blank only adds HfO₂ to HfO₂, which should shift nothing, yet its vacuum step lies 0.26 ± 0.05 V from that of the stack with no layer, for an unknown cause. So the zero of these shifts is unsure by about that much, and those from the blank were mostly more negative than the measured ones.", "threshold_shift_of_all_cells_V": {"mean": -0.411, "standard_error": 0.062, "cells": 128, "mean_from_the_stack_with_no_layer": -0.146}, "r2SCAN": {"vacuum_step_hafnia_less_silica_eV": -1.191, "slab_gap_eV": 3.944, "highest_filled_state_shares": {"Si": 0.02, "O": 0.96, "Hf": 0.0, "Pr": 0.02, "Zr": 0.01}, "lowest_empty_state_shares": {"Si": 0.0, "O": 0.4, "Hf": 0.6, "Pr": 0.0, "Zr": 0.0}, "threshold_shift_V": -0.227, "largest_force_left_eV_per_angstrom": 0.093, "dopants": {"Pr": {"effective_coordination_number": 5.8, "oxygen_bond_angstrom": 2.424, "share_of_its_oxygens_on_Si": 0.52, "share_of_its_oxygens_on_Hf": 0.48}, "Zr": {"effective_coordination_number": 5.41, "oxygen_bond_angstrom": 2.087, "share_of_its_oxygens_on_Si": 0.1, "share_of_its_oxygens_on_Hf": 0.5}}, "Si_O_Si_bridges": 40, "oxygens_on_one_Si": 16, "O_O_bonds": 0}, "structure_from_the_learned_potentials": {"cell_angstrom": [10.5, 10.5, 30.0], "elements": "Si O O Si Si Si Si O O Si Si O Si O O O O O O Si O O Si O O O O Si O Si O Si O O O O O O Si O O O Si O Si O Si Si O Si O Si Si O O Si O O O O O O O Si O Si O O O O O O O O O Hf Hf Hf O O O Hf O Hf O Hf O Hf Hf Hf O O O Hf O O Hf Hf O O Hf Hf O O O Hf O O Hf O O Hf O O O O O Hf Hf O O Hf O O Hf O O Hf Hf O O O O O O O O O O O Hf O O O O Pr Pr Zr O Pr O O O O Pr O O O O O Zr Pr O O Pr", "tags": "000110000011010101110110011001011111011101001111100011011110010010101010121212222212222122112112112121211122111211212122112212222111211211211122111111111111111111111", "positions_angstrom": [[0.76, 0.581, 6.154], [4.452, 4.374, 8.32], [8.65, 3.185, 7.043], [7.772, 2.17, 12.287], [9.217, 4.387, 10.812], [4.683, 7.5, 6.853], [5.706, 1.906, 6.246], [0.191, 9.733, 6.861], [2.17, 0.05, 5.501], [8.631, 1.666, 6.454], [7.601, 6.804, 10.966], [6.817, 7.512, 12.138], [9.533, 9.768, 8.003], [2.142, 4.7, 12.979], [4.379, 6.017, 6.241], [2.039, 4.279, 17.961], [1.183, 1.844, 7.079], [4.046, 1.84, 9.686], [7.858, 5.212, 11.15], [5.473, 3.939, 13.194], [5.341, 3.475, 5.982], [0.961, 10.19, 11.78], [10.411, 6.926, 11.527], [3.704, 10.429, 7.756], [3.813, 7.754, 8.209], [1.984, 2.067, 12.193], [10.438, 5.297, 11.384], [9.352, 4.511, 7.647], [2.787, 3.875, 6.343], [2.434, 5.336, 16.71], [4.206, 8.718, 5.863], [8.538, 8.949, 16.017], [0.242, 1.125, 13.895], [4.122, 2.986, 13.333], [0.235, 7.271, 13.032], [5.131, 9.849, 9.637], [7.197, 1.58, 5.704], [2.698, 0.023, 13.814], [3.581, 3.405, 9.41], [9.067, 7.509, 10.866], [8.646, 0.603, 7.696], [8.994, 2.917, 11.463], [1.56, 3.396, 7.291], [2.054, 3.38, 8.836], [3.845, 8.665, 9.564], [4.676, 8.425, 13.781], [1.042, 9.363, 10.398], [2.827, 3.437, 12.35], [2.489, 9.555, 9.716], [7.62, 7.162, 8.002], [9.89, 1.242, 5.461], [4.726, 0.668, 8.787], [1.518, 0.689, 12.957], [5.059, 5.466, 13.047], [8.622, 8.436, 7.999], [9.346, 1.12, 14.689], [6.978, 6.967, 9.47], [3.518, 3.966, 10.924], [1.389, 4.686, 15.615], [9.582, 4.357, 9.243], [0.354, 4.46, 7.012], [10.328, 9.822, 9.427], [4.675, 0.869, 5.527], [4.265, 4.461, 6.696], [2.332, 7.505, 14.767], [3.661, 10.243, 6.131], [4.166, 7.932, 10.931], [8.454, 5.859, 7.418], [9.952, 5.056, 20.833], [5.608, 1.663, 7.863], [6.499, 3.188, 12.216], [6.298, 7.531, 7.115], [4.886, 4.998, 20.852], [6.586, 1.576, 24.537], [4.667, 8.492, 20.839], [5.148, 1.574, 23.011], [9.054, 3.156, 20.332], [10.404, 5.07, 23.007], [6.261, 10.323, 22.724], [9.031, 5.068, 24.475], [3.735, 6.83, 22.532], [10.398, 1.574, 23.008], [2.692, 1.552, 19.659], [5.146, 8.576, 23.017], [3.733, 10.328, 22.529], [7.734, 10.323, 24.109], [8.993, 3.314, 22.524], [3.61, 6.687, 20.446], [7.736, 6.822, 24.109], [7.737, 3.319, 24.107], [0.157, 10.269, 18.685], [7.944, 8.947, 20.007], [3.775, 8.58, 24.489], [0.271, 3.39, 16.726], [2.32, 4.814, 20.586], [8.987, 6.824, 22.525], [3.852, 10.383, 20.402], [7.617, 3.452, 15.971], [1.334, 8.575, 24.536], [4.729, 3.295, 18.697], [2.484, 6.824, 24.114], [0.85, 5.37, 19.304], [6.27, 3.322, 22.716], [2.624, 9.45, 19.19], [7.16, 6.458, 19.582], [3.578, 3.253, 20.386], [1.02, 3.322, 22.716], [6.592, 5.07, 24.537], [0.888, 8.362, 18.288], [7.188, 3.62, 19.743], [1.806, 7.119, 19.764], [2.486, 3.322, 24.11], [6.51, 2.152, 17.038], [3.824, 0.526, 16.619], [1.013, 6.824, 22.723], [1.586, 6.614, 17.265], [1.011, 10.325, 22.723], [9.412, 10.338, 20.255], [2.482, 10.325, 24.113], [9.027, 8.574, 24.479], [7.534, 9.504, 17.102], [6.272, 1.808, 19.003], [3.777, 1.575, 24.485], [3.742, 3.321, 22.528], [5.976, 5.053, 18.858], [6.262, 6.825, 22.726], [1.34, 5.072, 24.536], [10.398, 8.575, 23.009], [5.153, 5.072, 23.012], [8.1, 1.312, 19.634], [1.688, 2.029, 16.542], [10.3, 8.588, 20.92], [8.983, 10.325, 22.522], [10.081, 3.664, 18.627], [4.996, 1.713, 20.907], [6.587, 8.573, 24.539], [1.838, 9.341, 16.754], [10.257, 1.632, 20.929], [1.334, 1.578, 24.538], [9.951, 8.427, 16.658], [8.797, 7.173, 20.416], [4.817, 8.181, 16.407], [3.78, 5.073, 24.481], [9.027, 1.569, 24.482], [6.779, 4.952, 17.027], [4.123, 2.688, 15.999], [10.462, 6.657, 15.164], [3.383, 9.115, 15.333], [4.546, 6.488, 18.724], [5.866, 6.693, 15.039], [6.119, 3.802, 14.7], [8.81, 10.125, 14.87], [5.289, 0.074, 19.032], [9.286, 4.554, 15.86], [2.969, 6.811, 12.687], [9.95, 6.84, 18.83], [9.363, 1.97, 16.096], [8.026, 7.627, 15.191], [7.342, 0.711, 11.86], [3.926, 5.138, 16.206], [2.166, 0.535, 17.79], [5.791, 9.473, 12.116], [1.082, 7.729, 10.69], [8.252, 2.12, 13.909], [6.062, 8.486, 18.427]]}, "structure_after_r2SCAN": {"cell_angstrom": [10.5, 10.5, 30.0], "elements": "Si O O Si Si Si Si O O Si Si O Si O O O O O O Si O O Si O O O O Si O Si O Si O O O O O O Si O O O Si O Si O Si Si O Si O Si Si O O Si O O O O O O O Si O Si O O O O O O O O O Hf Hf Hf O O O Hf O Hf O Hf O Hf Hf Hf O O O Hf O O Hf Hf O O Hf Hf O O O Hf O O Hf O O Hf O O O O O Hf Hf O O Hf O O Hf O O Hf Hf O O O O O O O O O O O Hf O O O O Pr Pr Zr O Pr O O O O Pr O O O O O Zr Pr O O Pr", "tags": "000110000011010101110110011001011111011101001111100011011110010010101010121212222212222122112112112121211122111211212122112212222111211211211122111111111111111111111", "positions_angstrom": [[0.76, 0.581, 6.154], [4.452, 4.374, 8.32], [8.65, 3.185, 7.043], [7.767, 2.212, 12.333], [9.22, 4.382, 10.812], [4.683, 7.5, 6.853], [5.706, 1.906, 6.246], [0.191, 9.733, 6.861], [2.17, 0.05, 5.501], [8.631, 1.666, 6.454], [7.638, 6.811, 10.99], [6.851, 7.517, 12.162], [9.533, 9.768, 8.003], [2.169, 4.745, 12.923], [4.379, 6.017, 6.241], [2.221, 4.474, 17.937], [1.183, 1.844, 7.079], [4.034, 1.833, 9.673], [7.868, 5.218, 11.148], [5.505, 4.018, 13.265], [5.341, 3.475, 5.982], [1.003, 10.208, 11.78], [10.471, 6.897, 11.564], [3.704, 10.429, 7.756], [3.813, 7.754, 8.209], [2.091, 2.078, 12.186], [10.448, 5.276, 11.388], [9.352, 4.511, 7.647], [2.787, 3.875, 6.343], [2.56, 5.558, 16.687], [4.206, 8.718, 5.863], [8.654, 9.106, 16.123], [0.317, 1.2, 13.869], [4.153, 3.081, 13.431], [0.38, 7.21, 13.058], [5.121, 9.843, 9.638], [7.197, 1.58, 5.704], [2.745, 0.028, 13.807], [3.584, 3.408, 9.415], [9.11, 7.504, 10.959], [8.646, 0.603, 7.696], [8.975, 2.912, 11.454], [1.56, 3.396, 7.291], [2.054, 3.38, 8.836], [3.822, 8.662, 9.568], [4.757, 8.499, 13.824], [1.039, 9.362, 10.405], [2.89, 3.471, 12.368], [2.47, 9.554, 9.684], [7.62, 7.162, 8.002], [9.89, 1.242, 5.461], [4.726, 0.668, 8.787], [1.585, 0.716, 12.944], [5.092, 5.546, 13.118], [8.622, 8.436, 7.999], [9.452, 1.239, 14.706], [7.021, 6.996, 9.491], [3.595, 3.955, 10.932], [1.501, 4.9, 15.613], [9.582, 4.357, 9.243], [0.354, 4.46, 7.012], [10.318, 9.82, 9.435], [4.675, 0.869, 5.527], [4.265, 4.461, 6.696], [2.426, 7.622, 14.876], [3.661, 10.243, 6.131], [4.129, 7.956, 10.954], [8.454, 5.859, 7.418], [10.155, 5.194, 20.871], [5.608, 1.663, 7.863], [6.512, 3.253, 12.278], [6.298, 7.531, 7.115], [5.09, 5.131, 20.878], [6.772, 1.718, 24.57], [4.844, 8.633, 20.858], [5.334, 1.717, 23.044], [9.252, 3.306, 20.353], [10.589, 5.213, 23.04], [6.446, 10.466, 22.757], [9.217, 5.211, 24.508], [3.92, 6.973, 22.565], [10.584, 1.717, 23.041], [2.888, 1.716, 19.675], [5.331, 8.718, 23.05], [3.918, 10.47, 22.562], [7.919, 10.466, 24.142], [9.178, 3.457, 22.557], [3.802, 6.815, 20.476], [7.922, 6.965, 24.142], [7.922, 3.462, 24.14], [0.32, 10.439, 18.732], [8.106, 9.091, 20.086], [3.961, 8.722, 24.522], [0.43, 3.574, 16.726], [2.518, 4.95, 20.599], [9.172, 6.967, 22.558], [4.026, 10.533, 20.424], [7.77, 3.572, 15.955], [1.52, 8.718, 24.569], [4.91, 3.435, 18.696], [2.669, 6.967, 24.147], [1.044, 5.526, 19.324], [6.455, 3.465, 22.749], [2.789, 9.625, 19.225], [7.36, 6.622, 19.55], [3.78, 3.395, 20.416], [1.206, 3.465, 22.749], [6.778, 5.213, 24.57], [1.05, 8.534, 18.35], [7.376, 3.763, 19.772], [2.013, 7.266, 19.796], [2.671, 3.465, 24.143], [6.687, 2.302, 17.071], [3.959, 0.673, 16.641], [1.198, 6.967, 22.756], [1.692, 6.791, 17.305], [1.196, 10.468, 22.756], [9.579, 10.488, 20.289], [2.667, 10.468, 24.146], [9.213, 8.717, 24.513], [7.687, 9.693, 17.223], [6.471, 1.94, 19.035], [3.962, 1.718, 24.518], [3.927, 3.464, 22.561], [6.181, 5.196, 18.879], [6.447, 6.968, 22.759], [1.525, 5.214, 24.569], [10.583, 8.718, 23.042], [5.338, 5.214, 23.046], [8.288, 1.47, 19.674], [1.855, 2.226, 16.567], [10.488, 8.739, 20.948], [9.168, 10.468, 22.555], [10.274, 3.811, 18.649], [5.191, 1.867, 20.937], [6.773, 8.716, 24.572], [1.979, 9.499, 16.804], [10.44, 1.778, 20.966], [1.52, 1.72, 24.571], [10.084, 8.595, 16.737], [8.97, 7.327, 20.454], [4.98, 8.344, 16.458], [3.966, 5.216, 24.514], [9.212, 1.712, 24.515], [6.891, 5.075, 17.016], [4.343, 2.916, 16.181], [10.543, 6.826, 15.261], [3.511, 9.238, 15.38], [4.739, 6.623, 18.757], [5.96, 6.804, 15.075], [6.198, 3.893, 14.754], [8.914, 10.259, 14.954], [5.468, 0.219, 19.071], [9.407, 4.72, 15.885], [3.005, 6.866, 12.787], [10.134, 6.989, 18.891], [9.53, 2.139, 16.084], [8.12, 7.767, 15.329], [7.299, 0.753, 11.954], [4.056, 5.363, 16.186], [2.32, 0.705, 17.797], [5.797, 9.462, 12.064], [1.098, 7.728, 10.695], [8.318, 2.212, 13.939], [6.203, 8.616, 18.502]]}, "notes_on_the_results": {"known_limit": "Where our DFT code holds a lanthanide's 4f shell in the core, it uses pslibrary's PAW files with an added f projector. That projector was set by agreement with VASP, so a repeat in VASP isn't wholly independent. "}, "run_times": ["melt and quench of 2 cells with the learned potential PET-MAD, 64 runs (165 atoms): 2,134 to 5,197 s each on 4 vCPUs (AMD EPYC, Intel Xeon).", "r²SCAN relaxation in our DFT code, 128 runs (165 atoms): 143 to 984 s each on 16 vCPUs (AMD EPYC, Intel Xeon).", "HSE06 single point in our DFT code, 4 runs (165 atoms): 661 to 1,002 s each on 16 vCPUs (AMD EPYC, Intel Xeon)."]}